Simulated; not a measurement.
{"formula": "CaIn2F8", "space_group": "C2/m", "property": "electronic permittivity and Born charges", "method": {"name": "HSE06 perturbation theory, with the ions held, on the structure from r²SCAN", "program": "dft", "known_error": "In our tests of HSE06 on 19 crystals without moments, the electronic permittivity was typically 2% from the measured one, and at worst 35% too low."}, "notes": ["The indices and the reflectance, at normal incidence, hold well below the gap and above the vibrations, and the polarisability is by Clausius and Mossotti's relation. A single permittivity is a mean over directions, and the single index and the reflectance follow from the mean electronic permittivity. The principal indices are listed lowest first, and the birefringence is their spread.", "Tensors have x along a and y in the plane of a and b, and a Born tensor is that of the atom at its site's listed position, with a row for each direction of the field. An element's sites are numbered in the structure's order.", "The structure's stability wasn't tested in HSE06.", "The remaining notes are on the crystal's structure and ground state.", "The gap of a halide in r²SCAN is typically 25 to 35% too narrow, by our tests."], "values": {"electronic_permittivity": 2.12, "refractive_index": 1.46, "principal_refractive_indices": [1.433, 1.457, 1.483], "birefringence": 0.051, "reflectance_below_the_gap": 0.035, "electronic_polarisability_Å3_per_formula_unit": 10.4, "electronic_permittivity_tensor": [[2.19, 0, -0.03], [0, 2.12, 0], [-0.03, 0, 2.06]], "born_charges_e": [{"site": "Ca", "mean": 2.46, "tensor": [[2.6, 0, 0.04], [0, 2.03, 0], [-0.08, 0, 2.76]]}, {"site": "In", "mean": 3.19, "tensor": [[3.38, 0, -0.11], [0, 3.45, 0], [-0.07, 0, 2.74]]}, {"site": "F1", "mean": -1.1, "tensor": [[-1.4, 0, 0.47], [0, -0.77, 0], [0.53, 0, -1.13]]}, {"site": "F2", "mean": -1.04, "tensor": [[-1.46, 0, 0.11], [0, -0.74, 0], [0.08, 0, -0.93]]}, {"site": "F3", "mean": -1.14, "tensor": [[-0.91, 0.09, -0.25], [0.09, -1.48, -0.13], [-0.25, -0.1, -1.02]]}]}, "structure": {"cell": {"a": 8.886, "b": 6.689, "c": 5.512, "beta": 103.21}, "sites": [["Ca", "2a", 0, 0, 0], ["In", "4i", 0.3192, 0, 0.5561], ["F", "4i", 0.1883, 0, 0.811], ["F", "4i", 0.438, 0, 0.2683], ["F", "8j", 0.1433, 0.1921, 0.3206]], "relaxed_in": "r²SCAN", "starting_structure": "a calculated one from the Alexandria database"}, "ground_state": {"method": "r²SCAN", "program": "dft", "energy_above_hull_meV_per_atom": 33, "magnetic_order": "none"}, "run_times": {"this_property": ["HSE06 single point (11 atoms, 18 k-points): 8 s on 16 vCPUs (AMD EPYC).", "HSE06 DFPT permittivity and Born charges with their ground state (11 atoms, 18 k-points, further k-points of its own for the field's response): 26 s on 16 vCPUs (AMD EPYC).", "Together these used 9.1 vCPU-minutes."]}}